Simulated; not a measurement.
{"formula": "NaV2O5", "space_group": "Pmn2_1", "property": "magnetic ground state among collinear orders", "method": {"name": "r²SCAN+U (U = 1 eV on V)", "program": "dft", "known_error": "On oxides and halides with a U in our tests, it told rightly whether a magnet has a net moment or is an antiferromagnet in 158 of 184, missed measured ordered moments by 0.3 μB on average, and gave an order to 10 of 11 that really have none. Its competing phases and elements may have used one too. Put on one zero, their energies agreed within 0.13 meV per atom in nine of ten, but about one magnetic run in fifty ended in another state."}, "notes": ["The moments are spins alone, and a site's is that within a sphere whose radius is about 0.4 of its atom's shortest bond.", "A label such as V1 counts that element's sites, in the structure's order.", "A U can give moments to a compound with one d electron that really has none, as it does the metal SrVO₃, and VO₂, whose ions really pair."], "caution": "Some of these results are doubtful; see the notes after them.", "values": {"magnetic_order": "antiferromagnetic", "kind_of_order_is_decided_in_this_method": true, "net_moment_μB_per_formula_unit": 0.0, "site_moments_μB": {"V1": [0.55, -0.55], "V2": [0.2, -0.2], "O1": [0.08, -0.08], "O2": [0.03, -0.03], "O5": [0.08, -0.08]}, "list_of_orders": [{"order": "the ground state's order (spins opposed in half of the V1–V2 pairs at 3.05 Å, all of the V1–V1 pairs at 3.59 Å, all of the V2–V2 pairs at 3.59 Å, half of the V1–V2 pairs at 4.74 Å and all of the V1–V1 pairs at 4.84 Å)", "energy_meV_per_magnetic_atom": -14.0}, {"order": "spins opposed in half of the V1–V2 pairs at 3.05 Å, all of the V1–V1 pairs at 3.59 Å, all of the V2–V2 pairs at 3.59 Å, half of the V1–V2 pairs at 4.74 Å and none of the V1–V1 pairs at 4.84 Å", "energy_meV_per_magnetic_atom": -13.9}, {"order": "parallel spins", "energy_meV_per_magnetic_atom": 0}]}, "structure": {"cell": {"a": 3.592, "b": 4.828, "c": 11.264}, "sites": [["Na", "2a", 0, 0.1389, 0], ["V", "2a", 0, 0.388, 0.3529], ["V", "2a", 0, 0.3943, 0.6556], ["O", "2a", 0, 0.0567, 0.372], ["O", "2a", 0, 0.0639, 0.6392], ["O", "2a", 0, 0.4834, 0.8268], ["O", "2a", 0, 0.4901, 0.1825], ["O", "2a", 0, 0.5211, 0.5087]], "relaxed_in": "r²SCAN+U (U = 1 eV on V)", "starting_structure": "a calculated one from the Materials Project"}, "ground_state": {"method": "r²SCAN+U", "program": "dft", "energy_above_hull_meV_per_atom": 0}, "notes_on_the_results": {"notes": ["By their coarse meshes of k-points, the list's energies can be several meV off.", "Spins are opposed in all of the V1–V1 pairs at 3.59 Å and in all at 4.83 Å. The pairs that O bridges at over 140° are V–O–V at 3.59 Å (141°), all opposed.", "This is the lowest state found from 14 collinear starts. The list's distances and energies, per magnetic atom, are from rougher runs with fewer k-points, on the structure relaxed from parallel spins. With the two compared states relaxed and with the full k-points, this state lies 15.1 meV per magnetic atom below parallel spins. The list leaves out further states, from +0.2 up. The atoms that count as magnetic here are half of the V.", "The electrons with a U may settle in several states, and this is the lowest that a search found in this cell."]}}